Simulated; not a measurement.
{"property": "hyperfine couplings of a paramagnetic defect, as ESR and ENDOR would see them", "host": "α-Al₂O₃", "formula": "Al2O3", "defect": "Ca on a site of Al", "symbol": "Ca_Al", "charge": 0, "spin_S": "1/2", "method": "Every coupling is calculated by DFT, and not measured, in the plane-wave PAW program VASP 6.6.1 (a patched build), with the tensors as in Szász, Hornos, Marsman and Gali (Phys. Rev. B 88, 075202). Each is under its method's name: the screened hybrid HSE06; DD-PBE0, an unscreened hybrid with a share of 1/ε∞ = 0.322 of exact exchange (with ε∞ from r²SCAN in our DFT code); the meta-GGA r²SCAN; or the GGA PBEsol. With less exact exchange a trapped carrier tends to spread further. The cell has 190 sites, on r²SCAN's lattice from our DFT code, with the Γ point alone, a cutoff of 400 eV and the PAW files Al_GW, Ca_sv_GW and O. The starting structure and the spin came from an earlier search over sites, shapes and spins, in r²SCAN and HSE06 in our DFT code. HSE06 relaxed it at that spin, aiming at forces under 0.05 eV/Å. Each method was then made self-consistent at that one structure and spin, from HSE06's orbitals. The contact term includes VASP's perturbative term for the core's polarisation at O, which VASP finds with a GGA's potential in every method. It leaves out the frozen core's polarisation at Al and Ca. The calculation is scalar-relativistic, with no spin–orbit coupling, and so has no g shift and no orbital term. It has no vibrations either. Nuclear spins, moments and abundances are from EasySpin's table, after Stone (IAEA INDC(NDS)-0658 and 0650).", "lab_check": "For nuclei other than transition-metal guests' own, the method passed its check against 73 measured couplings of 45 centres: HSE06's median error in a coupling's size was 7%, with 65 within 30%. DD-PBE0's was 7%, r²SCAN's 10% and PBEsol's 19%. HSE06's median error in 16 measured quadrupole couplings' sizes was 8%, and 58 of 71 centres had the point group of their source's model. Signs weren't checked, and many of the measured values were read from abstracts or from others' tables. Another 8 measured centres have no finished calculation.", "known_error": "In tests in HSE06 on a few centres, the largest coupling of the atom with the most spin changed by up to 7% in a cell twice as large (5 centres, in SiC, AlN, Si₃N₄ and HfO₂), by up to 3% with a higher cutoff and finer grids (9 centres), and by under 1% when relaxed further (10). In the first two of those tests, weaker couplings changed by up to 11% and 6%. All of those were at the Γ point. For five more centres in smaller cells of InGaZnO₄, In₂O₃ and ZnO, three of them at a mean-value point, the higher cutoff and finer grids changed none by over 4%. In narrower gaps the spin reaches further, and the errors are larger: for Se⁺ in Si, in PBEsol, 512 sites on a mesh changed the nearest Si's coupling by about 20%, and a weaker one by over a factor of two. Each PAW file was tested on a few small radicals or free ions, against all-electron X2C in PySCF in the same functional, with the coupling's operator by our own code. Each isotope below has VASP's error in a for the worst test with s-like spin, and for the worst with pure p or d spin, whose a comes from polarisation alone, where there was such a test. Those errors are percentages of the all-electron HSE06 value, and a positive one lies on the side away from zero. With p or d spin, much of r²SCAN's and PBEsol's difference from HSE06 in a is this error in the core's treatment, so b and the atoms' spins compare the functionals more fairly. The field gradients weren't tested in that way. Quadrupole couplings of B, Zn, Ga, Ge and In may be somewhat off. Searching 61 defects again, with three times the random moves, found a lower state at 7 of their 183 stable charges (4%).", "definitions": "Couplings are for H = S·A·I, with the state's whole spin S, and include the sign of the isotope's magnetic moment. The isotropic part a is the contact term. The axial part b is half of the dipolar principal value of largest size, so an axial tensor has a + 2b along its axis and a − b across it. At g = 2, 28.0 MHz splits a line by 1 mT. Vzz is the electric field gradient's principal value of largest size, and η is |Vxx − Vyy|/|Vzz|. In the methods other than HSE06, b and Vzz are from the principal values whose axes lie nearest to HSE06's. An atom's spin is the net spin, in electrons, of all the space that is nearer to it than to any other atom, so a vacancy's is shared among its neighbours. The parts by angular momentum are those within its PAW sphere, which misses much of a diffuse orbital and can take in some of a neighbour's. Places are in Å from the defect's middle. They and the axes are in the Cartesian frame of the primitive cell below. A small v is a vacancy.", "notes": ["The quadrupole coupling of Al may be somewhat too small, through its PAW file."], "structure_in_HSE06": {"in_words": "One Ca lies on a 6-fold site of Al, with 6 O at 2.08 to 2.31 Å.", "atoms_as_element_x_y_z_spin": ["Ca 0.00 0.00 0.00 0.01", "O 1.98 -0.20 0.60 0.00", "O -1.05 -1.69 0.60 0.00", "O -0.87 1.87 0.61 0.46", "O -1.51 -0.09 -1.69 0.00", "O 0.76 1.30 -1.71 0.00", "O 0.82 -1.36 -1.68 0.01", "O -0.74 3.98 0.48 0.46"]}, "spin_on_all_atoms_by_element": {"HSE06": {"Al": -0.01, "Ca": 0.01, "O": 1.0}, "DD-PBE0": {"Al": -0.02, "Ca": 0.01, "O": 1.0}, "r²SCAN": {"Al": -0.01, "Ca": 0.01, "O": 1.0}, "PBEsol": {"Al": -0.01, "Ca": 0.01, "O": 0.99}}, "isotopes": {"⁴³Ca": {"I": "7/2", "γ/2π_MHz/T": -2.869, "Q_barn": -0.0408, "natural_abundance_percent": 0.135, "tests_on_radicals": {"with s-like spin": {"all_electron_a_in_HSE06_MHz": -299, "VASP's_error_percent": {"HSE06": 2, "r²SCAN": 3, "PBEsol": 3}}, "VASP's_error_in_b_in_HSE06_percent": -3}}, "¹⁷O": {"I": "5/2", "γ/2π_MHz/T": -5.774, "Q_barn": -0.0256, "natural_abundance_percent": 0.038, "tests_on_radicals": {"with s-like spin": {"all_electron_a_in_HSE06_MHz": -275, "VASP's_error_percent": {"HSE06": 3, "r²SCAN": 15, "PBEsol": 6}}, "with pure p spin": {"all_electron_a_in_HSE06_MHz": -58.8, "VASP's_error_percent": {"HSE06": 5, "r²SCAN": 69, "PBEsol": 19}}, "VASP's_error_in_b_in_HSE06_percent": 2}}, "²⁷Al": {"I": "5/2", "γ/2π_MHz/T": 11.103, "Q_barn": 0.1466, "natural_abundance_percent": 100.0, "tests_on_radicals": {"with s-like spin": {"all_electron_a_in_HSE06_MHz": 640, "VASP's_error_percent": {"HSE06": -1, "r²SCAN": -5, "PBEsol": 0}}, "with pure p spin": {"all_electron_a_in_HSE06_MHz": -118, "VASP's_error_percent": {"HSE06": 4, "r²SCAN": 11, "PBEsol": -4}}, "VASP's_error_in_b_in_HSE06_percent": 0}}}, "about_the_shells": "No symmetry was imposed on the runs. The approximate point group has those of the crystal's operations that keep the nearby atoms within 0.07 Å (0.2 Å in a flexible network, if its bonds match), and the main spins and their couplings within 15%, in HSE06 or on a mesh if one was run. Spins and tensors are averaged over it, since the supercell and its k-point often have less symmetry than the defect. Where they split like nuclei by more than that, the group found is too low. A shell is the nuclei of one element that lie about as far from the defect's middle and whose principal values match within about 5% of the largest, by symmetry or by chance. Its values are their mean, and its place, neighbours and axis are those of one of them. Only the defect's own atoms, those with the most spin and the most strongly coupled are given, and none that lies nearly as close to the defect's image in the next cell. The values are for one frozen structure, whose spin can be gathered on fewer atoms than ESR finds. A real centre that hops or tunnels between like distortions shows their average, and one on another of the host's sites may differ.", "approximate_point_group": "C1", "shells": [{"nucleus": "⁴³Ca", "count": 1, "role": "the defect's own", "place_Å": "0.00 0.00 0.00", "from_the_nearest_atom_with_the_most_spin_Å": 2.15, "neighbours": "6 O at 2.08 to 2.31 Å", "spin_on_each_atom": {"HSE06": 0.015, "DD-PBE0": 0.014, "r²SCAN": 0.014, "PBEsol": 0.015}, "spin_in_its_sphere_in_HSE06": {"s": 0.003, "p": 0.006, "d": 0.007}, "isotropic_a_MHz": {"HSE06": -11.6, "DD-PBE0": -12.5, "r²SCAN": -9.06, "PBEsol": -4.57}, "axial_b_MHz": {"HSE06": -3.82, "DD-PBE0": -3.72, "r²SCAN": -4.18, "PBEsol": -4.44}, "principal_values_in_HSE06_MHz": [-19.3, -7.79, -7.77], "axis_of_b_in_HSE06": "-0.46 0.81 0.37", "quadrupole_coupling_eQVzz/h_MHz": {"HSE06": -4.96, "DD-PBE0": -4.98, "r²SCAN": -4.97, "PBEsol": -4.82}, "η_in_HSE06": 0.57}, {"nucleus": "¹⁷O", "count": 1, "role": "the one with the most spin in HSE06", "place_Å": "-0.87 1.87 0.61", "neighbours": "3 Al at 1.86 to 1.96 Å, 1 O at 2.12 Å and 1 Ca at 2.15 Å", "spin_on_each_atom": {"HSE06": 0.461, "DD-PBE0": 0.472, "r²SCAN": 0.427, "PBEsol": 0.378}, "spin_in_its_sphere_in_HSE06": {"s": 0.012, "p": 0.397}, "isotropic_a_MHz": {"HSE06": -68.9, "DD-PBE0": -75.2, "r²SCAN": -83.7, "PBEsol": -43.8}, "core's_part_of_a_in_HSE06_MHz": 64.2, "axial_b_MHz": {"HSE06": -76.9, "DD-PBE0": -79.0, "r²SCAN": -71.4, "PBEsol": -61.1}, "principal_values_in_HSE06_MHz": [-223, 8.26, 7.72], "axis_of_b_in_HSE06": "-0.19 0.98 -0.02", "quadrupole_coupling_eQVzz/h_MHz": {"HSE06": -7.21, "DD-PBE0": -7.53, "r²SCAN": -6.27, "PBEsol": -5.0}, "η_in_HSE06": 0.24}, {"nucleus": "¹⁷O", "count": 1, "place_Å": "-0.74 3.98 0.48", "from_the_nearest_atom_with_the_most_spin_Å": 2.12, "neighbours": "4 Al at 1.87 to 2.15 Å and 1 O at 2.12 Å", "spin_on_each_atom": {"HSE06": 0.456, "DD-PBE0": 0.468, "r²SCAN": 0.411, "PBEsol": 0.365}, "spin_in_its_sphere_in_HSE06": {"s": 0.011, "p": 0.392}, "isotropic_a_MHz": {"HSE06": -60.7, "DD-PBE0": -67.2, "r²SCAN": -76.0, "PBEsol": -36.1}, "core's_part_of_a_in_HSE06_MHz": 63.4, "axial_b_MHz": {"HSE06": -75.4, "DD-PBE0": -77.7, "r²SCAN": -68.2, "PBEsol": -58.7}, "principal_values_in_HSE06_MHz": [-212, 14.9, 14.6], "axis_of_b_in_HSE06": "0.09 0.95 -0.31", "quadrupole_coupling_eQVzz/h_MHz": {"HSE06": -7.8, "DD-PBE0": -8.12, "r²SCAN": -6.73, "PBEsol": -5.56}, "η_in_HSE06": 0.44}, {"nucleus": "²⁷Al", "count": 1, "place_Å": "0.07 2.69 1.99", "from_the_nearest_atom_with_the_most_spin_Å": 1.86, "neighbours": "6 O at 1.80 to 2.15 Å", "spin_on_each_atom": {"HSE06": -0.007, "DD-PBE0": -0.008, "r²SCAN": -0.005, "PBEsol": -0.002}, "spin_in_its_sphere_in_HSE06": {"s": -0.003, "p": -0.004, "d": -0.001}, "isotropic_a_MHz": {"HSE06": -24.1, "DD-PBE0": -26.9, "r²SCAN": -18.6, "PBEsol": -14.5}, "axial_b_MHz": {"HSE06": 0.54, "DD-PBE0": 0.63, "r²SCAN": 0.35, "PBEsol": 0.09}, "principal_values_in_HSE06_MHz": [-24.9, -24.4, -23.0], "axis_of_b_in_HSE06": "0.39 0.77 0.51", "quadrupole_coupling_eQVzz/h_MHz": {"HSE06": -6.51, "DD-PBE0": -6.48, "r²SCAN": -6.47, "PBEsol": -6.66}, "η_in_HSE06": 0.77}, {"nucleus": "²⁷Al", "count": 1, "place_Å": "0.05 2.73 -0.88", "from_the_nearest_atom_with_the_most_spin_Å": 1.96, "neighbours": "6 O at 1.80 to 2.03 Å", "spin_on_each_atom": {"HSE06": -0.007, "DD-PBE0": -0.008, "r²SCAN": -0.006, "PBEsol": -0.005}, "spin_in_its_sphere_in_HSE06": {"s": -0.002, "p": -0.003, "d": -0.002}, "isotropic_a_MHz": {"HSE06": -14.5, "DD-PBE0": -15.7, "r²SCAN": -12.4, "PBEsol": -11.4}, "axial_b_MHz": {"HSE06": -0.56, "DD-PBE0": -0.53, "r²SCAN": -0.53, "PBEsol": -0.56}, "principal_values_in_HSE06_MHz": [-15.6, -14.5, -13.4], "quadrupole_coupling_eQVzz/h_MHz": {"HSE06": 5.06, "DD-PBE0": 5.11, "r²SCAN": 4.87, "PBEsol": 4.91}, "η_in_HSE06": 0.28}, {"nucleus": "²⁷Al", "count": 1, "place_Å": "-2.46 1.36 1.46", "from_the_nearest_atom_with_the_most_spin_Å": 1.87, "neighbours": "6 O at 1.84 to 2.00 Å", "spin_on_each_atom": {"HSE06": -0.002, "DD-PBE0": -0.002, "r²SCAN": -0.003, "PBEsol": -0.001}, "spin_in_its_sphere_in_HSE06": {"s": -0.001, "p": -0.002}, "isotropic_a_MHz": {"HSE06": -11.5, "DD-PBE0": -11.7, "r²SCAN": -11.9, "PBEsol": -9.74}, "axial_b_MHz": {"HSE06": 0.95, "DD-PBE0": 0.94, "r²SCAN": 0.82, "PBEsol": 0.78}, "principal_values_in_HSE06_MHz": [-12.5, -12.3, -9.57], "axis_of_b_in_HSE06": "0.81 0.41 -0.42", "quadrupole_coupling_eQVzz/h_MHz": {"HSE06": -2.25, "DD-PBE0": -2.29, "r²SCAN": -2.13, "PBEsol": -2.2}, "η_in_HSE06": 0.93}, {"nucleus": "²⁷Al", "count": 1, "place_Å": "-2.42 4.06 -0.34", "from_the_nearest_atom_with_the_most_spin_Å": 2.85, "neighbours": "6 O at 1.85 to 1.97 Å", "spin_on_each_atom": {"HSE06": -0.004, "DD-PBE0": -0.004, "r²SCAN": -0.004, "PBEsol": -0.003}, "spin_in_its_sphere_in_HSE06": {"s": -0.001, "p": -0.002, "d": -0.001}, "isotropic_a_MHz": {"HSE06": -10.8, "DD-PBE0": -11.2, "r²SCAN": -10.6, "PBEsol": -9.06}, "axial_b_MHz": {"HSE06": 0.73, "DD-PBE0": 0.73, "r²SCAN": 0.64, "PBEsol": 0.59}, "principal_values_in_HSE06_MHz": [-11.9, -11.2, -9.37], "axis_of_b_in_HSE06": "0.84 -0.36 0.41", "quadrupole_coupling_eQVzz/h_MHz": {"HSE06": 1.14, "DD-PBE0": 1.15, "r²SCAN": 1.13, "PBEsol": 1.21}, "η_in_HSE06": 0.73}, {"nucleus": "¹⁷O", "count": 1, "place_Å": "-0.89 6.79 0.56", "from_the_nearest_atom_with_the_most_spin_Å": 4.92, "neighbours": "4 Al at 1.84 to 1.98 Å", "spin_on_each_atom": {"HSE06": 0.021, "DD-PBE0": 0.018, "r²SCAN": 0.026, "PBEsol": 0.03}, "spin_in_its_sphere_in_HSE06": {"s": 0.001, "p": 0.018}, "isotropic_a_MHz": {"HSE06": -3.13, "DD-PBE0": -3.38, "r²SCAN": -4.33, "PBEsol": -1.95}, "core's_part_of_a_in_HSE06_MHz": 3.04, "axial_b_MHz": {"HSE06": -3.87, "DD-PBE0": -3.49, "r²SCAN": -4.74, "PBEsol": -4.94}, "principal_values_in_HSE06_MHz": [-10.9, 0.76, 0.71], "axis_of_b_in_HSE06": "-0.17 0.96 0.22", "quadrupole_coupling_eQVzz/h_MHz": {"HSE06": 2.22, "DD-PBE0": 2.26, "r²SCAN": 2.02, "PBEsol": 1.92}, "η_in_HSE06": 0.63}], "agreement_between_methods": {"about": "Each is against HSE06. The overlap is 1 − Σ|s − s′|/Σ(|s| + |s′|) over all atoms, and is 1 where their spins are the same. The counts and the mean are over the shells above that have a principal value of 5 MHz or more in HSE06, and the mean is of the changes' sizes, in the principal value whose axis lies nearest to that of HSE06's largest.", "DD-PBE0": {"overlap_of_the_atoms'_spins": 0.98, "shells_with_the_same_sign_of_a": "8 of 8", "same_strongest_shell": true, "mean_change_in_the_largest_principal_value_percent": 5}, "r²SCAN": {"overlap_of_the_atoms'_spins": 0.92, "shells_with_the_same_sign_of_a": "8 of 8", "same_strongest_shell": true, "mean_change_in_the_largest_principal_value_percent": 10}, "PBEsol": {"overlap_of_the_atoms'_spins": 0.83, "shells_with_the_same_sign_of_a": "8 of 8", "same_strongest_shell": true, "mean_change_in_the_largest_principal_value_percent": 23}}, "host_crystal": {"space_group": "R-3c", "primitive_cell_Å": ["-4.7596 0.0000 0.0000", "2.3798 -4.1219 0.0000", "-2.3798 1.3740 4.3321"], "supercell_matrix": [[-2, -3, -1], [0, 2, -1], [3, 0, -1]], "nearest_image_Å": 12.7}, "run_times": ["a rough start in PBEsol or PBEsol+U, an HSE06 relaxation, and the couplings in HSE06 and then in the three other methods, in VASP (190 atoms): 4,859 s on 16 vCPUs (AMD EPYC)."]}